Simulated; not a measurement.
{"formula": "CrPd6Pt2", "space_group": "P-1", "property": "Bader charges", "method": {"name": "r²SCAN, with Bader's analysis of the density", "program": "our DFT code", "known_error": "In our tests on over 100 crystals, our DFT code's and VASP's mean charges of an element differed by 0.01 e in the median, and by about 0.3 e at most, in perchlorates, where our DFT code's match a calculation with all the electrons."}, "notes": ["Sites are numbered by element in the order of the structure's list, and are given only where an element's atoms differ by 0.05 e or more.", "A Bader charge is not an oxidation state: in a salt it's usually smaller, and in an alloy it also counts how the atoms share the space.", "Our own script averages the atoms' charges, and gives any maximum of the density on a bond between two like atoms of a non-metal or metalloid to those atoms.", "Electrons between the atoms, as in an electride, count as an atom's unless the density has a maximum there.", "The values leave out spin–orbit coupling.", "The remaining notes are on the crystal's structure and ground state.", "r²SCAN puts the magnetic metals Cr, Fe and Co too low in energy beside many of their compounds, so one that has been made can seem unstable, most of all where that element is among its competing phases.", "r²SCAN can give a metal moments that are too large, or that the real one lacks, and can choose the wrong order."], "values": {"mean_charges_e": {"Cr": 1.12, "Pd": -0.07, "Pt": -0.35}, "charges_of_unlike_sites_e": {"Pd1": -0.11, "Pd2": -0.06, "Pd3": -0.04}, "mean_basin_volumes_Å3": {"Cr": 10.2, "Pd": 14.9, "Pt": 17.0}}, "structure": {"cell": {"a": 4.773, "b": 4.761, "c": 6.204, "alpha": 75.05, "beta": 83.01, "gamma": 80.12}, "sites": [["Cr", "1a", 0, 0, 0], ["Pd", "2i", 0.1106, 0.5567, 0.7787], ["Pd", "2i", 0.2232, 0.1116, 0.5551], ["Pd", "2i", 0.33, 0.6681, 0.3287], ["Pt", "2i", 0.4456, 0.219, 0.1072]], "relaxed_in": "r²SCAN", "starting_structure": "a calculated one from the Alexandria database"}, "ground_state": {"method": "r²SCAN", "program": "our DFT code", "energy_above_hull_meV_per_atom": 21, "magnetic_order": "antiferromagnetic"}, "run_times": {"this_property": ["Our DFT code, r²SCAN single point with Bader charges (18 atoms, 384 k-points, spin-polarised): 4.2 min on 16 vCPUs (AMD EPYC)."]}}